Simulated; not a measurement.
{"formula": "Ba4SbAsCl2", "space_group": "P2/m", "property": "band gap", "method": {"name": "HSE06, without phonons or spin–orbit coupling, but for the values that name the coupling", "program": "dft", "known_error": "In our tests on 150 semiconductors to which it gave 1 to 4 eV, HSE06 missed the measured gap by 0.3 eV on average, and was up to about 1 eV too narrow in ionic ones."}, "notes": ["The change that spin–orbit coupling makes to the gap is from HSE06 made self-consistent with it.", "In our tests on 16 gaps under 4 eV, HSE06 with the coupling was 0.2 eV narrower than measured on average, and it can be 1 eV narrower in an ionic crystal."], "values": {"band_gap_eV": 1.38, "gap_type": "direct", "valence_top_at": "Γ", "conduction_bottom_at": "Γ", "least_direct_gap_eV": 1.38, "band_gap_with_spin_orbit_eV": 1.3, "least_direct_gap_with_spin_orbit_eV": 1.3}, "structure": {"cell": {"a": 7.88, "b": 4.846, "c": 8.414, "beta": 110.88}, "sites": [["Ba", "2m", 0.2384, 0, 0.738], ["Ba", "2n", 0.242, 0.5, 0.2573], ["Sb", "1a", 0, 0, 0], ["As", "1f", 0, 0.5, 0.5], ["Cl", "1e", 0.5, 0.5, 0], ["Cl", "1g", 0.5, 0, 0.5]], "relaxed_in": "r²SCAN+rVV10", "starting_structure": "a calculated one from the Alexandria database"}, "ground_state": {"method": "r²SCAN+rVV10", "program": "dft", "energy_above_hull_meV_per_atom": 47, "band_gap_eV": 1.01, "band_gap_with_spin_orbit_eV": 0.93, "magnetic_order": "none"}, "run_times": {"this_property": ["HSE06 single point with band energies, 2 runs (8 atoms): 14 s (18 k-points, bands at 1 k-point) and 23 s (54 k-points, bands at 7 k-points) on 16 vCPUs (Intel Xeon).", "HSE06+SOC single point with band energies (8 atoms, 18 k-points, bands at 1 k-point): 92 s on 16 vCPUs (Intel Xeon).", "Together these used 34 vCPU-minutes."]}}